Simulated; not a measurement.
{"formula": "CoNb2Se4S2", "space_group": "C2/m", "property": "altermagnetism and spin splitting", "method": {"name": "r²SCAN+rVV10", "program": "dft", "known_error": "Its classing of a given order agreed with a second analysis for all 137 antiferromagnets in our tests, so it is as sure as the calculated order and structure."}, "notes": ["The remaining notes are on the crystal's structure and ground state.", "Without a U, r²SCAN+rVV10 can turn an insulating sulfide or selenide with moments into a metal, as r²SCAN did GaV₄S₈ in our tests, though most such metals had no gap in HSE06 either.", "r²SCAN+rVV10 can give a metal moments that are too large, or that the real one lacks, and can choose the wrong order."], "caution": "The crystal's structure or ground state is in some doubt; see the notes after the results.", "values": {"is_altermagnet": false, "largest_spin_moment_within_a_sphere_μB": 1.17}, "structure": {"cell": {"a": 12.403, "b": 3.331, "c": 10.046, "beta": 116.2}, "sites": [["Co", "2a", 0, 0, 0], ["Nb", "4i", 0.327, 0, 0.7187], ["Se", "4i", 0.0042, 0, 0.7701], ["Se", "4i", 0.3415, 0, 0.4557], ["S", "4i", 0.1964, 0, 0.1145]], "relaxed_in": "r²SCAN+rVV10", "starting_structure": "a calculated one from the Open Quantum Materials Database"}, "ground_state": {"method": "r²SCAN+rVV10", "program": "dft", "energy_above_hull_meV_per_atom": 76, "magnetic_order": "antiferromagnetic", "kind_of_order_is_decided_in_this_method": false}, "notes_on_the_results": {"notes": ["In the calculated order, spins are parallel out to 3.33 Å, and opposed in all of the Co–Co pairs at 6.42 Å and in none at 6.66 Å. The real crystal's pattern can be another.", "It isn't an altermagnet, since a translation takes one spin's atoms to the other's, which makes the two spins' bands the same at every k-point. None of the orders that were searched is one.", "The remaining notes are on the crystal's structure and ground state.", "The magnetic order is undecided, since the lowest states are too close to rank with confidence."]}}